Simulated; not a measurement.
{"formula": "Ca2AgBiS4", "space_group": "Fmm2", "property": "elastic stiffness", "method": {"name": "r²SCAN, from the stresses under strains of about 1% with the atoms relaxed, at 0 K", "program": "dft", "known_error": "In our tests of r²SCAN on semiconductors and insulators without moments, the bulk modulus was typically 6% from the measured one (167 crystals), and the shear modulus 4%, mostly too high (57)."}, "notes": ["The constants are the independent ones, in Voigt's notation, with x along a and y in the plane of a and b.", "The first three moduli are a polycrystal's, as Hill's means of Reuss's and Voigt's bounds, and they give the sound speeds and the Debye temperature. The hydrostatic bulk modulus is a single crystal's, in the limit of zero pressure. The minimum conductivity is Cahill's estimate of what vibrations alone would carry in the same solid fully disordered, at high temperature, and isn't the crystal's.", "An elastically stable crystal can still have unstable vibrations.", "The values leave out spin–orbit coupling.", "The remaining notes are on the crystal's structure and ground state.", "The ground state's two gaps alone don't show whether spin–orbit coupling has inverted the bands.", "r²SCAN puts Cu's and Ag's filled d levels too high, so such a compound's gap is typically 0.6 to 1.1 eV too narrow, and can close.", "With spin–orbit coupling a gap in r²SCAN is usually too narrow, unless the bands are inverted, so it needn't be nearer the real one than the gap without."], "values": {"bulk_modulus_GPa": 53.1, "shear_modulus_GPa": 29.0, "young_modulus_GPa": 73.5, "poisson_ratio": 0.27, "elastically_stable": true, "elastic_constants_GPa": {"C11": 101, "C12": 27.0, "C13": 38.8, "C22": 105, "C23": 25.1, "C33": 91.4, "C44": 21.9, "C55": 34.7, "C66": 23.5}, "density_g_per_cm3": 4.73, "hydrostatic_bulk_modulus_GPa": 53.0, "bulk_modulus_bounds_GPa": [53.0, 53.2], "shear_modulus_bounds_GPa": [28.2, 29.7], "universal_anisotropy_index": 0.27, "bulk_over_shear_modulus": 1.83, "young_moduli_along_x_y_z_GPa": [81.4, 94.5, 74.2], "linear_compressibilities_along_x_y_z_per_TPa": [5.58, 6.49, 6.79], "longitudinal_sound_speed_km_per_s": 4.4, "transverse_sound_speed_km_per_s": 2.47, "mean_sound_speed_km_per_s": 2.75, "debye_temperature_K": 288, "minimum_lattice_thermal_conductivity_W_per_m_K": 0.64}, "structure": {"cell": {"a": 8.003, "b": 11.466, "c": 8.03}, "sites": [["Ag", "4a", 0, 0, 0], ["Ca", "8b", 0.25, 0.25, 0.2178], ["Bi", "4a", 0, 0, 0.4846], ["S", "8c", 0, 0.2459, 0.4687], ["S", "8d", 0.2394, 0, 0.7117]], "relaxed_in": "r²SCAN", "starting_structure": "a calculated one from the Alexandria database"}, "ground_state": {"method": "r²SCAN", "program": "dft", "energy_above_hull_meV_per_atom": 13, "magnetic_order": "none"}, "run_times": {"this_property": ["r²SCAN relaxation in a fixed cell for the elastic constants, 7 runs (8 atoms, 288 k-points): from 18 s (4 steps) to 29 s (6 steps) on 16 vCPUs (AMD EPYC), summing to 3.0 min.", "r²SCAN single point for the elastic constants (8 atoms, 288 k-points): 19 s on 4 vCPUs (AMD EPYC).", "Together these used 48 vCPU-minutes."]}}